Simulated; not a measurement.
{"formula": "AuSnTe4", "space_group": "P2/m", "property": "optical response and colour of a metal", "method": {"name": "r²SCAN+rVV10", "program": "dft", "known_error": "In our tests on 21 metals, its reflectance near 633 nm missed the measured one by 4 percentage points in the median, but by 19 to 28 in copper, TiN and AuAl₂, and in an earlier test by 38 in VN."}, "notes": ["The spectrum is that of independent particles, without local fields or spin–orbit coupling. The free electrons' damping isn't calculated, but taken as 0.1 eV. The transitions between bands are smeared by 0.1 eV, and their lifetimes, which would smooth peaks and dips, are left out.", "A reflectance is a flat surface's at normal incidence, and the colour is that of its mirror reflection in daylight. They and ε are means over polarisations. The film is free-standing and has that mean ε, and the sunlight is AM1.5G. The sphere is far smaller than the wavelength, and a value for a range is a mean over photon energy. The dip is the lowest clear local minimum from 390 to 750 nm, and its place is only rough.", "The lowest plasmon is taken as the first energy at which ε₁ rises through zero with an ε₂ under 2, or under 5 if that zero is sharp. The strongest peak of energy loss can lie far higher. Over 8 eV ε₁ often grazes zero, so the plasmon can be many eV wide, and another zero could have counted. Its energy hasn't been tested against measurement."], "structure": {"cell": {"a": 5.892, "b": 4.083, "c": 8.256, "beta": 104.88}, "sites": [["Au", "1a", 0, 0, 0], ["Sn", "1h", 0.5, 0.5, 0.5], ["Te", "2m", 0.2038, 0, 0.6285], ["Te", "2n", 0.2867, 0.5, 0.1298]], "relaxed_in": "r²SCAN+rVV10", "starting_structure": "a calculated one from the Alexandria database"}, "values": {"unscreened_plasma_energy_of_free_electrons_eV": 3.23, "least_unscreened_plasma_energy_over_polarisations_eV": 1.88, "polarisation_of_plasmon_and_onset": "in the direction in which the crystal conducts best", "lowest_plasmon_eV": 15.22, "interband_onset_eV": null, "reflectance_percent": {"450 nm": 38, "550 nm": 40, "633 nm": 42, "650 nm": 42}, "permittivity_at_633_nm": {"ε1": 4.1, "ε2": 14}, "dip_in_reflectance": {"wavelength_nm": 480, "reflectance_percent": 36}, "interband_ε2": {"0.5 eV": 16, "0.75 eV": 16, "1 eV": 17, "1.25 eV": 20, "1.5 eV": 20, "2 eV": 14, "3 eV": 9.8, "5 eV": 7.3}, "colour_CIELAB": {"L*": 69, "a*": 3, "b*": 3, "C*": 4}, "sunlight_absorbed_by_an_opaque_piece_percent": 54, "daylight_through_a_10_nm_film_percent": 36, "width_of_hyperbolic_range_eV": 0.0, "absorption_of_a_small_sphere_in_water_um2_per_um3": {"400 to 700 nm": 14, "700 to 1350 nm": 6.2}, "mean_interband_ε2_from_800_to_2500_nm": 18}, "ground_state": {"method": "r²SCAN+rVV10", "program": "dft", "energy_above_hull_meV_per_atom": 78, "magnetic_order": "none"}, "notes_on_the_results": {"notes": ["The free electrons' plasma energy is 3.23 eV (4.0 at 32° from a, 3.5 along b and 1.9 at 17° from c). The plasmon is given for light polarised in the direction in which the crystal conducts best. That polarisation's ε₁ first rises through zero at 0.74 eV, but with an ε₂ of 23 that is too damped to count as a plasmon. The lowest zero that is sharp, or has little loss, is the plasmon at 15.22 eV.", "Up to 8 eV, the mean ε₂ of the transitions between bands has local peaks of 19 at 0.6 eV, 21 at 1.2 eV and 15 at 3.6 eV. For light polarised in the direction in which the crystal conducts best, the ε₂ of the transitions between bands is already over 1 at 0.3 eV, the lowest energy that is looked at, so no onset is given. A clear window, in which it stays under 1 just above the plasmon, is looked for only where the plasmon lies under 5 eV.", "At 633 nm, by axis, ε is 2.0 + 14i at 7° from a, 3.0 + 11i along b and 7.3 + 16i nearly perpendicular to the ab plane. Depending on the polarisation, the reflectance runs from 34 to 51%, a contrast of 17 points.", "The absorption of a small sphere of it in water has no strong, clear peak between 0.5 and 5 eV, but rises to 74 μm² per μm³ by 5 eV. The sphere's plasmon needs ε₁ near −3.5 and a small ε₂.", "From 3.50 eV to 4.66 eV, ε₁ is negative for one polarisation and positive for another, and that is the widest of several such stretches. But to count as hyperbolic it has to be larger in size than ε₂ in both, and no such range is 0.05 eV wide. Within that stretch it comes nearest at 3.72 eV, where ε is −3.7 + 14i at 44° from a and 7.0 + 19i at 30° from c."]}, "run_times": {"this_property": ["r²SCAN+rVV10 single point with independent-particle optics (6 atoms, 320 k-points, 102 bands, k·p interpolation between the k-points): 90 s on 4 vCPUs (AMD EPYC)."]}}